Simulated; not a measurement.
{"formula": "Mo2SeS3", "space_group": "P3m1", "property": "point defect", "of": {"defect": "F on Se's site"}, "method": {"name": "HSE06 supercell at one k-point, with the atoms held where r²SCAN+rVV10 left them after a search in PBEsol, and corrected for its size", "program": "VASP 6.6.1, with our DFT code for the band gap and the permittivities, and pydefect 0.10.1 for the correction", "known_error": "Twenty donors' levels were 0.13 eV from measured ones on average, but the eight deeper than 0.1 eV were 0.3 off and the worst 1.2."}, "notes": ["Charges from +1 to −1 were calculated, in a supercell of 54 atoms whose images lie 9.6 Å apart. There, at one mean-value k-point, away from Γ, VASP relaxed nine defect structures with PBEsol, and then, with r²SCAN+rVV10, the best at each charge that the defect held. A relaxation stops, often at its first step in the second functional, once it is predicted to gain under 4 meV more in the first or 8 meV in the second, and that gain is counted. One that runs out of steps may have up to 50 meV left. The size correction (after Kumagai and Oba) uses a static permittivity of 6.1 to 15.4 by axis.", "Only the nearest neighbours are listed, so longer bonds may be left out."], "caution": "The crystal's structure or ground state is in some doubt; see the notes after the results.", "structure": {"cell": {"a": 3.205, "c": 12.595}, "sites": [["Mo", "1a", 0, 0, 0], ["Mo", "1b", "1/3", "2/3", 0.4899], ["Se", "1a", 0, 0, 0.6252], ["S", "1a", 0, 0, 0.3682], ["S", "1b", "1/3", "2/3", 0.1228], ["S", "1b", "1/3", "2/3", 0.8773]], "relaxed_in": "r²SCAN+rVV10", "starting_structure": "a calculated one from the Materials Project"}, "values": {"host_band_gap_eV": 1.17, "stable_charges": [1, 0], "further_charges_may_be_stable": true, "transition_levels": [{"charges": "+1/0", "above_valence_band_eV": 0.6, "below_conduction_band_eV": 0.57}]}, "ground_state": {"method": "r²SCAN+rVV10", "program": "our DFT code", "energy_above_hull_meV_per_atom": 7, "magnetic_order": "none"}, "notes_on_the_results": {"notes": ["VASP then ran HSE06 on four of the defect's structures and on the perfect cell, with the atoms held. Those are the states that were stable in r²SCAN or might become so, and the hybrid hasn't tested any other charge. The valence-band top is the perfect cell's highest level, moved by r²SCAN's step from its k-point to the true top, and the gap of 1.2 eV is HSE06's by our DFT code.", "As the Fermi level rises through the gap, the defect's charge goes from +1 to 0. (+1/0) lies 0.60 eV above the valence-band top and 0.57 eV below the conduction-band bottom. No negative state was found to be stable in the gap (but no starting structure put a second electron into the first one's distortion).", "Counting from the valence-band top, the study from r²SCAN+rVV10's energies, in the same gap, has (+1/0) at 0.63 eV. That study's energy at a charge of 0 isn't plain r²SCAN's, whose self-interaction tends to spread a carrier. The trapped electron's energy is taken from its orbital, as calculated in the same structure without that carrier. Not all of that study's levels are settled.", "At a charge of +1, it has 3 Mo at 2.20 Å, where Se had 3 Mo at 2.52 Å, and lies 0.5 Å off the site. At a charge of 0, with one unpaired electron and 74% of the atoms' spin on one Mo, it has 3 Mo at 2.15 to 2.62 Å, where Se had 3 Mo at 2.52 Å, and lies 0.4 Å off the site.", "With self-interaction taken out, the study in r²SCAN traps an electron 0.54 eV from the conduction-band bottom, at a charge of 0. Methods can differ by half an eV or more on such a carrier, even on one structure.", "The remaining notes are on the crystal's structure and ground state.", "An estimate puts this formula's other structure higher. It rests on a stored DFT result in our DFT code's r²SCAN, shifted by a fit to the scale of our DFT code's r²SCAN+rVV10. Only the shift depends on a structure that a learned potential relaxed.", "At its size, the gap in r²SCAN+rVV10 is typically 20 to 40% too narrow, by our tests, and can be under half the real one."]}, "run_times": {"this_property": ["Our DFT code, r²SCAN single point, 2 runs (6 atoms): 5 s (98 k-points) and 9 s (432 k-points) on 4 vCPUs (Intel Xeon).", "Our DFT code, r²SCAN single point with band energies, 3 runs (6 atoms, 225 k-points): from 6 s (bands at 4 k-points) to 17 s (bands at 179 k-points) on 4 vCPUs, summing to 31 s.", "Our DFT code, HSE06 single point with band energies (6 atoms, 225 k-points, bands at 2 k-points): 55 s on 16 vCPUs (AMD EPYC).", "Our DFT code, HSE06 single point (6 atoms, 225 k-points): 40 s on 16 vCPUs (AMD EPYC).", "Our DFT code, r²SCAN DFPT Γ-point phonons, permittivity and Born charges with their ground state (6 atoms, 225 k-points, 225-point k-mesh for the density and further k-points of its own for the field's response): 19 s on 16 vCPUs (AMD EPYC).", "pydefect, finite-size charge corrections, 13 runs: 2 to 3 s each on 4 vCPUs (AMD EPYC), summing to 28 s.", "Its runs, timed or not, include those on the perfect crystal, and the semilocal search for the defect's structures."]}}